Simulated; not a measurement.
{"formula": "Co2SeS", "space_group": "P2", "property": "orbital make-up of the electronic states", "method": {"name": "r²SCAN+rVV10, with Löwdin's projections of the states", "program": "our DFT code", "known_error": "In our tests on 61 crystals, our DFT code and VASP agreed within 0.05 eV on a centre and 1 point on a share nine times in ten, but another choice of orbitals often changes a share by 10 to 60% of itself, and typically moves a centre by 0.1 eV, or by 0.3 for an early metal's d and 0.7 for a metal's p."}, "notes": ["Our DFT code projects the states on free atoms' orbitals, made orthogonal by Löwdin's method, and our own script averages over energy, so counts and shares are approximate.", "A shell's centre is the mean energy of the middle 80% of its filled states, over all its element's atoms, and its marks are the means around their 10% and 90% points. Its count includes its share of the bonds, so a formally empty shell has one too.", "Energies are from the Fermi level, and states are counted down to −12 eV, or −17 for Se 4p and S 3p. A shell may have gaps between its marks, so its centre is a mean and needn't be a level. Weight in a distant band can pull a mark far out, and the centre too.", "Densities of states are of both spins, and are converged to about 5%, except beside narrow peaks and in dips. Those at the Fermi level are averaged over about 0.1 eV, so beside a steep edge they take in its tail.", "The rest of the states lies in shells that aren't named, such as most elements' outer s, or in no orbital, as between the atoms. Most metals' empty p shells aren't projected on, so their neighbours' counts and shares take in part of that weight.", "These states are calculated without spin–orbit coupling, which would split Se 4p.", "The remaining notes are on the crystal's structure and ground state.", "Without a U, r²SCAN+rVV10 can turn an insulating sulfide or selenide with moments into a metal, as r²SCAN did GaV₄S₈ in our tests, though most such metals had no gap in HSE06 either.", "r²SCAN+rVV10 can give a metal moments that are too large, or that the real one lacks, and can choose the wrong order.", "r²SCAN puts the magnetic metals Cr, Fe and Co too low in energy beside many of their compounds, so this crystal's energy above the hull may be too high."], "values": {"filled_shells": {"Co 3d": {"electrons_per_atom": 7.7, "centre_eV": -2.74, "lower_mark_eV": -5.2, "upper_mark_eV": -0.8}, "Se 4p": {"electrons_per_atom": 4.5, "centre_eV": -4.23, "lower_mark_eV": -6.3, "upper_mark_eV": -1.3}, "S 3p": {"electrons_per_atom": 4.6, "centre_eV": -4.82, "lower_mark_eV": -6.5, "upper_mark_eV": -1.6}}, "states_at_the_fermi_level_per_eV_per_atom": 0.48, "mean_states_per_eV_per_atom_in_ranges_from_the_fermi_level": {"−1.5 to 0 eV": 0.74, "−0.3 to 0 eV": 0.61, "0 to 0.3 eV": 0.59, "0 to 1.5 eV": 0.91}, "shares_at_the_fermi_level_percent": {"Co 3d": 66, "Se 4p": 16, "S 3p": 14, "the rest": 5}, "states_at_the_fermi_level_per_eV_per_atom_of_its_element": {"Co 3d": 0.63, "Se 4p": 0.3, "S 3p": 0.27}}, "structure": {"cell": {"a": 3.591, "b": 5.172, "c": 3.772, "beta": 90.3}, "sites": [["Co", "1a", 0, 0, 0], ["Co", "1d", 0.5, 0.0337, 0.5], ["Se", "1b", 0, 0.7337, 0.5], ["S", "1c", 0.5, 0.2551, 0]], "relaxed_in": "r²SCAN+rVV10", "starting_structure": "a calculated one from the Alexandria database"}, "ground_state": {"method": "r²SCAN+rVV10", "program": "our DFT code", "energy_above_hull_meV_per_atom": 126, "magnetic_order": "antiferromagnetic"}, "notes_on_the_results": {"notes": ["Within 1.5 eV of the Fermi level the density of states, per eV and atom and averaged over about 0.1 eV, is highest (1.70) at the lower end of that range. Within 1.5 eV of the Fermi level it is lowest (0.31) at −0.80 eV.", "The remaining notes are on the crystal's structure and ground state.", "The crystal's structure is within 0.1 Å of space group Pmm2.", "The crystal's relaxation began in space group Amm2 with 4 atoms in the primitive cell, and didn't keep that symmetry."]}, "run_times": {"this_property": ["Our DFT code, r²SCAN+rVV10 single point with density of states (8 atoms, 448 k-points, 2,548-point k-mesh for the density of states, spin-polarised): 9.2 min on 16 vCPUs (Intel Xeon)."]}}